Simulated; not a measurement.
{"reaction": "Hf(NMe2)(OMe)3 → HfH(OMe)3 + MeN=CH2", "what": "β-Hydride elimination from NMe2 in (dimethylamido)trimethoxohafnium, in the gas", "ligands": {"NMe2": "dimethylamido", "OMe": "methoxo"}, "about": "Each species is calculated as one uncharged molecule in vacuum, in its lowest form found, whatever its form in a real solid, liquid or vapour. Molecules are chosen to fill series, and some have never been made.", "series": ["β-Hydride elimination from NMe2 in M(NMe2)(OMe)3, in the gas", "β-Hydride elimination from X in Hf(OMe)3X, in the gas", "β-Hydride elimination from NMe2 in Hf(NMe2)Z3, in the gas"], "method": {"program": "The DFT code, in Gaussian basis sets, with all electrons and scalar relativity (X2C).", "structures": "Shapes, conformers and spins were searched with the learned potential OrbMol-v2. The lowest few of each spin were then relaxed in PBE0-D3(BJ), which also gave the harmonic vibrations. That used x2c-TZVPPall on C and H, and the energies' basis on other atoms.", "energies": "Single points on those structures, each with a search for lower electronic states, in x2c-TZVPPall (quadruple zeta from K on) with added diffuse functions, and with no counterpoise correction. Open shells are unrestricted, and so is a singlet where that lowers it. Each species has the spin that is lowest in ωB97M-V, which is the main method. ωB97M(2) is a double hybrid.", "CCSD(T)": "On restricted Hartree–Fock orbitals, in x2c-TZVPPall, plus MP2's change on going to x2c-QZVPPall with added diffuse functions. Hf to Hg instead have cc-pwCVTZ-PP and cc-pwCVQZ-PP, with core potentials. The valence is correlated, with any shells just under it, and the rest is frozen. It isn't extrapolated to a complete basis.", "thermal_terms": "An ideal gas at 1 bar, of rigid rotors with PBE0-D3(BJ)'s unscaled harmonic vibrations. The entropy of modes under about 100 cm⁻¹ is damped by Grimme's formula. Only one conformer counts, so entropies and free energies of floppy molecules are rough. All the methods share these terms, and the spin–orbit shift.", "charges_and_bond_orders": "Intrinsic charges and spin populations come from the DFT code's own form of intrinsic atomic orbitals, and bond orders are Wiberg–Mayer indices in similar orbitals.", "spin_orbit_coupling": "Its shift is that of self-consistent two-component PBE0, in a triple-zeta basis with spin–orbit core potentials on heavy atoms. A light degenerate radical has its first-order lowering instead, and a free F, Cl or Br atom has its hydride's shift plus that lowering (an atom's from the DFT code's built-in PBE atom)."}, "check_against_measurements": "This kind of step is unchecked, as the check had no such case. On 16 measured enthalpies of reductive elimination (of H2, CH4, SiH4 or a halogen, mostly from groups 13 and 14), ωB97M-V is off by a mean of 11 kJ/mol (3.7%), and passes the marks that were set beforehand.", "check_of_the_search": "Of 139 random reactions that were searched again, with 2.5 times the effort and other random starts, 0 of 263 species and 2 of 32 saddles came out over 4 kJ/mol lower. The largest fall in a barrier was 41 kJ/mol (13%). The reaction enthalpies moved by a mean of 0.1 kJ/mol (0.04%). That leaves out 1 whose repeat hadn't ended.", "products_less_reactants": {"enthalpy_at_298_K_kJ_per_mol": {"ωB97M-V": 179.6, "PBE0-D3(BJ)": 192.2, "r²SCAN-D4": 189.1, "ωB97M(2)": 184.3, "CCSD(T)": 183.8}, "agreement": "The 5 values agree on its sign. They span 13 kJ/mol, or 7% of ωB97M-V's.", "its_parts_kJ_per_mol": {"ωB97M-V electronic energy": 197.1, "spin–orbit shift": -0.1, "PBE0-D3(BJ) zero-point energy": -16.5, "heating to 298 K": -0.9}, "PBE0-D3(BJ)_entropy_at_298_K_J_per_mol_K": 147, "ωB97M-V_Gibbs_energy_at_1_bar_kJ_per_mol": {"298 K": 136, "500 K": 103, "700 K": 70}, "D3(BJ)_dispersion's_part_of_PBE0's_value_kJ_per_mol": 12.7}, "barrier": {"path": "One step, in the reactant's spin, in which a hydrogen moves from the ligand's β carbon to the centre, through a four-membered ring. No other mechanism was searched, and one may be faster.", "search": "It's the lowest found in 40 tries with the learned potential OrbMol-v2, refined in PBE0-D3(BJ). Only the potential's own saddle, which lies close by, was followed downhill to both sides.", "check_against_measurements": "This reaction counts as unchecked, as the check had too few cases like it. A check on 9 measured activation energies (of β-hydride elimination from alkyls of B, Al and Ga, and of the decay of SiH4, Si2H6 and GeH4) missed its marks, as only 5 gave a saddle in PBE0. With ωB97M-V added for such saddles, 9 of the same cases give one, and ωB97M-V is off by a mean of 10 kJ/mol (6.3%), and most on Si2H6, whose saddle lies under its products. Its changes between like molecules are 83% off, and too few are clear for a verdict.", "notes": ["In enthalpy the saddle lies below the separate products, so parting those takes more than this barrier."], "from_the_separate_reactants_to_the_saddle_without_tunnelling": {"enthalpy_at_298_K_kJ_per_mol": {"ωB97M-V": 174.2, "PBE0-D3(BJ)": 179.2, "r²SCAN-D4": 168.1, "ωB97M(2)": 176.5, "CCSD(T)": 177.9}, "agreement": "The 5 values agree on its sign. They span 11 kJ/mol, or 6% of ωB97M-V's.", "its_parts_kJ_per_mol": {"ωB97M-V electronic energy": 189.5, "spin–orbit shift": 0.1, "PBE0-D3(BJ) zero-point energy": -12.8, "heating to 298 K": -2.5}, "PBE0-D3(BJ)_entropy_at_298_K_J_per_mol_K": -22, "ωB97M-V_Gibbs_energy_at_1_bar_kJ_per_mol": {"298 K": 181, "500 K": 185, "700 K": 188}, "D3(BJ)_dispersion's_part_of_PBE0's_value_kJ_per_mol": -3.0}, "saddle_in_PBE0-D3(BJ)": {"imaginary_wavenumber_cm⁻¹": 210, "breaking": [{"bond": "C–H", "length_Å": 1.911, "order": 0.22}, {"bond": "Hf–N", "length_Å": 2.388, "order": 0.33}], "forming": [{"bond": "Hf–H", "length_Å": 1.936, "order": 0.54}], "moving_hydrogen's_intrinsic_charge_e": -0.3, "centre's_intrinsic_charge_e": 1.44, "atoms_Å": "Hf 0.000 0.000 0.000; C 2.924 -0.796 -1.321; N 1.927 -1.345 -0.422; C 2.174 -1.229 0.841; H 2.821 -1.261 -2.300; H 3.939 -0.965 -0.949; H 2.776 0.281 -1.457; H 1.330 0.409 1.346; H 3.131 -0.877 1.234; H 1.519 -1.728 1.551; C -1.199 -2.973 -0.067; O -0.961 -1.650 0.280; H -0.336 -3.410 -0.584; H -1.401 -3.571 0.828; H -2.071 -3.054 -0.726; C -1.948 2.171 1.505; O -1.209 1.277 0.752; H -1.337 2.611 2.300; H -2.327 2.986 0.878; H -2.806 1.673 1.969; C -0.021 1.508 -2.862; O 0.287 0.713 -1.768; H -0.647 2.361 -2.572; H -0.559 0.933 -3.623; H 0.893 1.900 -3.321"}}, "rates": {"method": "Transition-state theory for this one path, with no tunnelling or recrossing. It's capped where the step or its reverse would outrun the collisions of hard spheres 5 Å across. It's the forward rate alone, in the high-pressure limit, so a small molecule at a reactor's pressure can be far slower, and a surface far faster. The rates aren't checked against measurements, and an error of 10 kJ/mol changes one 8-fold at 300 °C. The methods share their entropies, whose error can be tenfold too, and isn't in the spread.", "200 °C": {"log10_of_the_rate_per_s": {"ωB97M-V": -7.3, "PBE0-D3(BJ)": -7.9, "r²SCAN-D4": -6.6, "ωB97M(2)": -7.6, "CCSD(T)": -7.7}, "spread_across_methods_in_powers_of_ten": 1.2, "in_ωB97M-V": {"set_by": "the saddle", "ΔH_kJ_per_mol": 174, "log10_of_the_prefactor_of_exp(−ΔH/RT)_per_s": 11.9}}, "300 °C": {"log10_of_the_rate_per_s": {"ωB97M-V": -3.9, "PBE0-D3(BJ)": -4.3, "r²SCAN-D4": -3.3, "ωB97M(2)": -4.1, "CCSD(T)": -4.2}, "spread_across_methods_in_powers_of_ten": 1.0, "in_ωB97M-V": {"set_by": "the saddle", "ΔH_kJ_per_mol": 174, "log10_of_the_prefactor_of_exp(−ΔH/RT)_per_s": 12.0}}, "400 °C": {"log10_of_the_rate_per_s": {"ωB97M-V": -1.4, "PBE0-D3(BJ)": -1.8, "r²SCAN-D4": -0.9, "ωB97M(2)": -1.6, "CCSD(T)": -1.7}, "spread_across_methods_in_powers_of_ten": 0.9, "in_ωB97M-V": {"set_by": "the saddle", "ΔH_kJ_per_mol": 174, "log10_of_the_prefactor_of_exp(−ΔH/RT)_per_s": 12.1}}}, "species": [{"species": "Hf(NMe2)(OMe)3", "name": "(dimethylamido)trimethoxohafnium", "formula": "C5H15HfNO3", "spin": "singlet", "starts_relaxed": {"by the learned potential": 32, "by DFT, until clearly higher": 1}, "in_PBE0-D3(BJ)": {"bonds_to_the_centre": [{"ligand": "NMe2", "count": 1, "distances_Å": {"Hf–N": 2.033}, "bond_order": 0.92, "relaxed_force_constant_N_per_m": 309, "ligand's_intrinsic_charge_e": -0.37}, {"ligand": "OMe", "count": 3, "distances_Å": {"Hf–O": 1.921}, "bond_order": 0.95, "relaxed_force_constant_N_per_m": 385, "ligand's_intrinsic_charge_e": -0.4}], "angles_degrees": {"N–Hf–O": [106, 107, 110], "O–Hf–O": [109, 111, 114]}, "centre's_charge_e": {"intrinsic": 1.53, "Bader": 2.62}, "dipole_moment_D": 0.46, "highest_filled_level_eV": -5.88, "orbital_gap_eV": 5.6, "zero_point_energy_kJ_per_mol": 537.9, "entropy_at_298_K_J_per_mol_K": 583, "strongest_harmonic_infrared_bands_[cm⁻¹,km/mol]": [[999, 161], [1225, 1356], [1266, 220], [2965, 256], [3000, 403]], "atoms_Å": "Hf 0.000 0.000 0.000; C 3.073 -0.365 -0.394; N 1.942 -0.339 0.497; C 2.318 -0.615 1.861; H 2.765 -0.137 -1.417; H 3.566 -1.348 -0.403; H 3.834 0.375 -0.104; H 1.449 -0.579 2.525; H 3.046 0.118 2.239; H 2.772 -1.612 1.969; C -1.494 -2.930 0.178; O -0.982 -1.650 0.057; H -0.691 -3.675 0.210; H -2.085 -3.030 1.095; H -2.144 -3.170 -0.670; C -1.336 1.996 2.263; O -0.729 1.189 1.317; H -0.640 2.234 3.074; H -1.670 2.939 1.817; H -2.210 1.499 2.700; C -0.205 1.217 -3.048; O 0.022 0.718 -1.776; H -0.610 2.233 -3.005; H -0.916 0.588 -3.596; H 0.729 1.248 -3.619"}}, {"species": "HfH(OMe)3", "name": "hydridotrimethoxohafnium", "formula": "C3H10HfO3", "spin": "singlet", "starts_relaxed": {"by the learned potential": 32, "by DFT, until clearly higher": 1}, "in_PBE0-D3(BJ)": {"bonds_to_the_centre": [{"ligand": "H", "count": 1, "distances_Å": {"Hf–H": 1.851}, "bond_order": 0.82, "relaxed_force_constant_N_per_m": 164, "ligand's_intrinsic_charge_e": -0.36}, {"ligand": "OMe", "count": 3, "distances_Å": {"Hf–O": 1.904}, "bond_order": 1.02, "relaxed_force_constant_N_per_m": 418, "ligand's_intrinsic_charge_e": -0.36}], "angles_degrees": {"H–Hf–O": [105], "O–Hf–O": [113]}, "centre's_charge_e": {"intrinsic": 1.45, "Bader": 2.54}, "dipole_moment_D": 2.69, "highest_filled_level_eV": -7.58, "orbital_gap_eV": 7.27, "zero_point_energy_kJ_per_mol": 342.3, "entropy_at_298_K_J_per_mol_K": 470, "strongest_harmonic_infrared_bands_[cm⁻¹,km/mol]": [[576, 304], [1221, 1328], [1696, 309], [3013, 320], [3082, 204]], "atoms_Å": "Hf 0.000 0.000 0.000; H -0.645 -1.471 -0.921; C 1.922 -1.091 2.434; O 1.100 -0.710 1.383; H 2.919 -0.651 2.329; H 1.503 -0.771 3.393; H 2.029 -2.180 2.454; C -2.576 1.659 1.191; O -1.543 0.902 0.658; H -2.684 2.606 0.652; H -2.390 1.884 2.247; H -3.521 1.114 1.119; C 1.710 1.853 -2.109; O 0.972 1.016 -1.285; H 2.730 1.973 -1.730; H 1.768 1.435 -3.118; H 1.248 2.843 -2.174"}}, {"species": "MeN=CH2", "name": "N-methylmethanimine", "formula": "C2H5N", "smiles": "C=NC", "spin": "singlet"}], "run_times": ["search over shapes, conformers and spins, with the learned potential OrbMol-v2, 3 runs (8 to 25 atoms): 23 to 141 s each on 4 vCPUs (AMD EPYC).", "PBE0-D3(BJ) relaxations and vibrations, in the DFT code (25 atoms): 283 s on 16 vCPUs (AMD EPYC).", "single points in four functionals, with PBE0's charges and bond orders, in the DFT code, 2 runs (25 atoms): 154 to 169 s each on 16 vCPUs (AMD EPYC).", "PBE0-D3(BJ) relaxations and vibrations, in the DFT code (17 atoms): 128 s on 8 vCPUs (AMD EPYC).", "single points in four functionals, with PBE0's charges and bond orders, in the DFT code (17 atoms): 82 s on 8 vCPUs (AMD EPYC).", "PBE0-D3(BJ) relaxations and vibrations, in the DFT code (8 atoms): 34 s on 4 vCPUs (AMD EPYC).", "single points in four functionals, with PBE0's charges and bond orders, in the DFT code (8 atoms): 23 s on 4 vCPUs (AMD EPYC).", "PBE0 single points without and with spin–orbit coupling, in the DFT code, 3 runs (17 to 25 atoms): 7 to 29 s each on 8 vCPUs (AMD EPYC).", "CCSD(T) in a triple-zeta basis, and MP2 in a quadruple-zeta one, in the DFT code, 2 runs (25 atoms): 38 to 50 s each on one H100.", "CCSD(T) in a triple-zeta basis, and MP2 in a quadruple-zeta one, in the DFT code (17 atoms): 307 s on 16 vCPUs (AMD EPYC).", "PBE0 single points without and with spin–orbit coupling, in the DFT code (8 atoms): 4 s on 4 vCPUs (AMD EPYC).", "CCSD(T) in a triple-zeta basis, and MP2 in a quadruple-zeta one, in the DFT code (8 atoms): 6 s on 8 vCPUs (AMD EPYC).", "search for the saddle point, with the learned potential OrbMol-v2 (25 atoms): 676 s on 4 vCPUs (AMD EPYC).", "PBE0-D3(BJ) saddle search and vibrations, in the DFT code (25 atoms): 236 s on 16 vCPUs (AMD EPYC)."]}